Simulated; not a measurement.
{"formula": "TbScO3", "space_group": "Pnma", "property": "an insulator's band gap by Slater's half-occupation idea, a semilocal stand-in for GW", "method": {"name": "the DFT-1/2 method, starting from the crystal as relaxed in r²SCAN", "program": "VASP 6.6.1; Quantum ESPRESSO 7.5 for the free atoms' tabulated potentials", "run_in": "PBEsol-1/2", "in_general": "Ferreira, Marques and Teles's method (2008) adds to PBEsol the change in an atom's potential on losing half an electron, cut off to give the widest gap. It is self-consistent, without spin–orbit coupling. Against Tran and Blaha's measured gaps (2017), ours average 0.3 eV too wide for 32 semiconductors (at worst 1.0), and too narrow for five wide-gap oxides (0.5), seven wide-gap halides (1.0), and copper(I) oxide and halides (0.9). Quantum ESPRESSO's atomic code gives that change in the potential, and VASP the levels. Our own scripts trim the change, add it to the PAW data, choose the shells and radii, and find the band edges.", "caveats": ["Its base functional and its rule for d shells were kept here partly because the alternatives overshot measured gaps further, and this crystal may have been among those compared.", "Our PAW files hold the 4f electrons of Tb in the core, as those of a trivalent ion, so its 4f moments and levels are left out unless a method treats that shell by name."]}, "structure": {"cell": {"a": 5.726, "b": 7.915, "c": 5.434}, "sites": [["Tb", "4c", 0.063, 0.25, 0.4802], ["Sc", "4a", 0, 0, 0], ["O", "4c", 0.4464, 0.25, 0.627], ["O", "8d", 0.1945, 0.5664, 0.6919]], "relaxed_in": "r²SCAN", "starting_structure": "a measured one from the Crystallography Open Database"}, "values": {"band_gap_in_PBEsol-1/2_in_eV": 6.71, "excess_of_the_least_direct_gap_over_the_band_gap_in_PBEsol-1/2_in_eV": 0}, "notes_on_the_results": {"notes": ["Band gap in PBEsol-1/2, by VASP, on the structure that r²SCAN gave: 6.71 eV, direct, at Γ.", "In plain PBEsol, the valence top's projection on the atoms' orbitals is 94% O p. Half an electron was taken from O 2p.", "The radius was scanned on a coarser k-mesh, where plain PBEsol gives a gap of 4.47 eV. With O 2p's potential cut off at 1.24, 1.45 and 1.70 Å, the gap is 6.36, 6.69 and 6.56 eV, so 1.50 Å was taken, at the peak of a curve through those.", "With the correction, the projection is 93% O p at the valence top, and 83% Sc d and 10% Tb d at the conduction bottom.", "Band gap in r²SCAN itself, by our DFT code in the ground state: 5.07 eV, direct, at Γ."]}, "run_times": {"this_calculation": ["VASP, PBEsol-1/2 ground state and band-edge search, with the coarser runs that choose the correction (20 atoms, 36 k-points): 7.4 min on 16 vCPUs (Intel Xeon)."]}}